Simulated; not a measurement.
{"formula": "NaSrAs", "space_group": "P-62m", "property": "infrared spectrum", "method": {"name": "r²SCAN+rVV10, from the harmonic vibrations at Γ and the Born charges, with the response to a field in r²SCAN", "program": "dft", "known_error": "In our tests of r²SCAN on 200 measured infrared and Raman lines of 41 crystals, half of the frequencies were within 1.6% and nine in ten within 7%, soft ones worst, but no intensity was compared with a measurement."}, "notes": ["By symmetry, the optical modes are 2A1′ + 2E″, seen in Raman spectra alone; 3A2″, seen in infrared spectra alone; 6E′, seen in both Raman and infrared spectra; and A1″ + 2A2′, seen in neither.", "Only a few kinds of bond are examined in naming a mode's motion, so it may also stretch others.", "The lines are at their harmonic, transverse frequencies. Stability away from Γ wasn't calculated. Intensities are areas, averaged over directions and for a mole of the formula as it's written. A relative one has the largest as 100, and is null where symmetry forbids the line. Brackets give the direction of the field that is absorbed. Only the main shares of the kinetic energy are given.", "The remaining notes are on the crystal's structure and ground state.", "The gap in r²SCAN+rVV10 is typically 20 to 30% too narrow, by our tests."], "caution": "Some of these results are doubtful; see the notes after them.", "values": {"infrared_active_lines": 9, "strongest_line_cm-1": 128, "its_intensity_km_per_mol": 175, "total_intensity_km_per_mol": 654, "highest_polar_longitudinal_frequency_cm-1": 221, "lines": [{"frequency_cm-1": 90, "symmetry": "A1′", "relative_intensity": null, "raman_active": true, "kinetic_energy": "Sr 96%"}, {"frequency_cm-1": 92, "symmetry": "E″", "relative_intensity": null, "raman_active": true, "kinetic_energy": "Sr 100%"}, {"frequency_cm-1": 103, "symmetry": "E′ (⊥ c)", "relative_intensity": 34, "raman_active": true, "kinetic_energy": "Sr 66%, As 24%"}, {"frequency_cm-1": 108, "symmetry": "A1″", "relative_intensity": null, "raman_active": false, "kinetic_energy": "As 100%"}, {"frequency_cm-1": 108, "symmetry": "A2″ (∥ c)", "relative_intensity": 12, "raman_active": false, "kinetic_energy": "As 88%"}, {"frequency_cm-1": 117, "symmetry": "E′ (⊥ c)", "relative_intensity": 89, "raman_active": true, "kinetic_energy": "Sr 65%, As 33%"}, {"frequency_cm-1": 122, "symmetry": "A2′", "relative_intensity": null, "raman_active": false, "kinetic_energy": "Sr 54%, Na 46%"}, {"frequency_cm-1": 128, "symmetry": "A2″ (∥ c)", "relative_intensity": 100, "raman_active": false, "kinetic_energy": "As 51%, Sr 49%"}, {"frequency_cm-1": 129, "symmetry": "E′ (⊥ c)", "relative_intensity": 25, "raman_active": true, "kinetic_energy": "As 91%"}, {"frequency_cm-1": 139, "symmetry": "E′ (⊥ c)", "relative_intensity": 14, "raman_active": true, "kinetic_energy": "As 92%"}, {"frequency_cm-1": 177, "symmetry": "E′ (⊥ c)", "relative_intensity": 79, "raman_active": true, "kinetic_energy": "Na 79%", "motion": "stretches Na–As"}, {"frequency_cm-1": 179, "symmetry": "A2′", "relative_intensity": null, "raman_active": false, "kinetic_energy": "Na 54%, Sr 46%"}, {"frequency_cm-1": 180, "symmetry": "E″", "relative_intensity": null, "raman_active": true, "kinetic_energy": "Na 100%", "motion": "stretches Na–As"}, {"frequency_cm-1": 189, "symmetry": "E′ (⊥ c)", "relative_intensity": 4, "raman_active": true, "kinetic_energy": "Na 93%", "motion": "stretches Na–As"}, {"frequency_cm-1": 209, "symmetry": "A2″ (∥ c)", "relative_intensity": 17, "raman_active": false, "kinetic_energy": "Na 76%, As 21%", "motion": "stretches Na–As"}, {"frequency_cm-1": 220, "symmetry": "A1′", "relative_intensity": null, "raman_active": true, "kinetic_energy": "Na 96%", "motion": "stretches Na–As"}]}, "structure": {"cell": {"a": 7.79, "c": 4.57}, "sites": [["Na", "3f", 0.2416, 0, 0], ["Sr", "3g", 0.5842, 0, 0.5], ["As", "1b", 0, 0, 0.5], ["As", "2c", "1/3", "2/3", 0]], "relaxed_in": "r²SCAN+rVV10", "starting_structure": "a measured one from the Crystallography Open Database"}, "ground_state": {"method": "r²SCAN+rVV10", "program": "dft", "energy_above_hull_meV_per_atom": 0, "magnetic_order": "none"}, "notes_on_the_results": {"notes": ["The second strongest line, at 117 cm⁻¹, is 89% as strong as the strongest, so a small error could make them change places.", "The Born charges, as means over directions and each element's atoms, are 0.91 for Na, 2.20 for Sr and −3.11 for As. A line's dipole needn't follow from the mean Born charges, since their principal values run from −3.60 to −2.33 for As."]}, "run_times": {"this_property": ["r²SCAN+rVV10 finite-difference Γ-point phonons with their ground state (9 atoms, 112 k-points): 56 s on 16 vCPUs (AMD EPYC).", "r²SCAN DFPT permittivity and Born charges with their ground state (9 atoms, 112 k-points, 360-point k-mesh for the density and further k-points of its own for the field's response): 48 s on 16 vCPUs (AMD EPYC).", "Together these used 28 vCPU-minutes."]}}